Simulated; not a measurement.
{"formula": "Ti2Co6B", "space_group": "Fm-3m", "property": "magnetic ground state among collinear orders", "method": {"name": "r²SCAN", "program": "dft", "known_error": "On metals of V to Ni other than oxides and halides in our tests, it told rightly whether a magnet has a net moment or is an antiferromagnet in 82 of 96, made strong magnets' net moments 14% too large on average, and gave moments to 13 of 22 that have no magnetic order. Its competing phases and elements may have used any of our builds. Put on one zero, their energies agreed within 0.13 meV per atom in nine of ten, but about one magnetic run in fifty ended in another state."}, "notes": ["The moments are spins alone, and a site's is that within a sphere whose radius is about 0.4 of its atom's shortest bond.", "Moments that are too large can reverse the polarisation's sign, as they do in iron.", "r²SCAN puts the magnetic metals Cr, Fe and Co too low in energy beside many of their compounds, so one that has been made can seem unstable, most of all where that element is among its competing phases.", "In our tests r²SCAN made most magnetic metals' net moments too large, a few by over half. A weak moment can be several times too large, and even a large one may not be real."], "caution": "Some of these results are doubtful; see the notes after them.", "structure": {"cell": {"a": 7.291}, "sites": [["Ti", "8c", 0.25, 0.25, 0.25], ["Co", "24e", 0.2618, 0, 0], ["B", "4a", 0, 0, 0]], "relaxed_in": "r²SCAN", "starting_structure": "a calculated one from the Open Quantum Materials Database"}, "values": {"magnetic_order": "ferrimagnetic", "kind_of_order_is_decided_in_this_method": true, "net_moment_μB_per_formula_unit": 2.93, "magnetisation_T": 0.35, "site_moments_μB": {"Ti": -0.46, "Co": 0.77, "B": -0.06}, "spin_polarisation_at_fermi_level_percent": -85, "list_of_orders": [{"order": "the ground state's order (spins opposed in none of the Co–Co pairs at 2.46 Å, all of the Co–Ti pairs at 2.58 Å, none of the Co–Co pairs at 2.70 Å and none at 3.47 Å)", "energy_meV_per_magnetic_atom": 0}, {"order": "spins opposed in none of the Co–Co pairs at 2.46 Å, 3/4 of the Co–Ti pairs at 2.58 Å, half of the Co–Co pairs at 2.70 Å and none at 3.47 Å (0.2 μB on Ti)", "energy_meV_per_magnetic_atom": 21}, {"order": "spins opposed in none of the Co–Co pairs at 2.46 Å, 2/3 at 2.70 Å and none at 3.47 Å (no moment on Ti)", "energy_meV_per_magnetic_atom": 36}]}, "ground_state": {"method": "r²SCAN", "program": "dft", "energy_above_hull_meV_per_atom": 50}, "notes_on_the_results": {"notes": ["By their coarse meshes of k-points, the list's energies can be several meV off.", "The polarisation is averaged over about 0.1 eV, and is negative since it favours the minority spin.", "Spins are parallel out to 2.46 Å, and opposed in all of the Co–Ti pairs at 2.58 Å and in none of the Co–Co pairs at 2.70 Å.", "This is the lowest state found from 23 collinear starts. The list's distances and energies, per Ti or Co atom, are from rougher runs with fewer k-points, on the structure relaxed from parallel spins. Some spins of a parallel start turned over by themselves, so there is no relaxed parallel state to compare with. The list leaves out further states, from +41 up."]}}